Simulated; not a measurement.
{"formula": "NpPu4O10", "space_group": "I4/m", "property": "Mössbauer parameters", "of": {"nucleus": "237Np"}, "method": {"name": "r²SCAN", "program": "dft", "known_error": "In our tests its isomer shifts missed 6 measured ones by 6 mm/s on average, of a range of 92."}, "notes": ["The parameters are for atoms at rest. They are calculated with harder PAW data than usual. Velocities are for the γ ray of 59.54 keV. They are calculated without the U, on the structure and in the magnetic order that r²SCAN+U gave. The coupling is eQVzz, for the ground level's tabulated quadrupole moment Q of +3886 mb (Stone, IAEA, INDC(NDS)-0833, 2021).", "The isomer shift is against NpAl₂, from the density at the nucleus by a straight line that is fitted to the measured shifts of 6 sites. So few sites, of which only one is in a metal, make the known error itself unsure. The one of Np(VI) was missed by 16 mm/s when it was left out of the fit. We haven't compared this nucleus's calculated couplings with measured ones.", "Spin–orbit coupling is left out, which can move the gradients at and beside Np and Pu. In our tests it moved some heavy elements' by next to nothing, and Bi's in Bi₂Se₃ by over half.", "The gradients are those of the magnetic state, whose order, uneven filling of the orbitals or slight distortion can give a site a gradient or an asymmetry that the structure's symmetry forbids.", "The remaining notes are on the crystal's structure and ground state.", "The ground state's moments on neptunium and plutonium are the spins alone, without the orbital moments that spin–orbit coupling brings. The real moments on neptunium and plutonium, and their order, may be quite different, or they may vanish.", "r²SCAN+U can choose the wrong magnetic order, or give one to a crystal that really has none."], "caution": "The crystal's structure or ground state is in some doubt; see the notes after the results.", "values": {"sites": {"Np": {"isomer_shift_mm_per_s": -6, "quadrupole_coupling_mm_per_s": null}}}, "structure": {"cell": {"a": 8.563, "c": 5.413}, "sites": [["Np", "2a", 0, 0, 0], ["Pu", "8h", 0.1992, 0.4001, 0], ["O", "4d", 0, 0.5, 0.25], ["O", "16i", 0.0993, 0.201, 0.2496]], "relaxed_in": "r²SCAN+U (U = 1 eV on Np and 1 eV on Pu)", "starting_structure": "a guess, made by putting other elements into another crystal's structure, and relaxing or resizing it with learned potentials"}, "ground_state": {"method": "r²SCAN+U", "program": "dft", "energy_above_hull_meV_per_atom": 0, "magnetic_order": "ferromagnetic"}, "notes_on_the_results": {"notes": ["At Np the calculation gives a quadrupole coupling eQVzz of +2.34 mm/s, from Vzz = +1.19 along c and η = 0, with Vzz in 10²¹ V/m².", "No quadrupole coupling is given as a value, since the f shell may be partly filled, and this calculation can't be relied on for which of its orbitals are filled.", "No hyperfine field is given, since at Np it usually comes mostly from the 5f electrons' orbital moment, which needs spin–orbit coupling.", "The remaining notes are on the crystal's structure and ground state.", "An order of the f orbitals shifts atoms by up to 0.02 Å, which is averaged out in the structure that is given.", "The electrons with a U may settle in several states, and this is the lowest that a search found in this cell."]}, "run_times": {"this_property": ["r²SCAN single point (15 atoms, 45 k-points, spin-polarised): 32 s on 4 vCPUs (AMD EPYC).", "r²SCAN single point (15 atoms, 180 k-points, spin-polarised): 36 s on 16 vCPUs (AMD EPYC).", "r²SCAN single point with electric field gradients (15 atoms, 180 k-points, spin-polarised, 800 eV cutoff): 2.2 min on 16 vCPUs (Intel Xeon).", "Together these used 48 vCPU-minutes."]}}